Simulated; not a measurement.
{"formula": "Ti2TaPt", "space_group": "P4_2/mmc", "property": "magnetic ground state among collinear orders", "method": {"name": "r²SCAN", "program": "dft", "known_error": "On metals with no moment on V to Ni or in an f shell in our tests, it told rightly whether a magnet has a net moment or is an antiferromagnet in 4 of 7, gave moments to 7 of 18 that have no magnetic order, and made weak magnets' moments several times too large. Its competing phases and elements may have used any of our builds. Put on one zero, their energies agreed within 0.13 meV per atom in nine of ten, but about one magnetic run in fifty ended in another state."}, "notes": ["The moments are spins alone, and a site's is that within a sphere whose radius is about 0.4 of its atom's shortest bond.", "The values with spin–orbit coupling rest on a further run, with no atom moved and the spins started along c. All the others leave it out."], "caution": "Some of these results are doubtful; see the notes after them.", "values": {"magnetic_order": "antiferromagnetic", "kind_of_order_is_decided_in_this_method": true, "net_moment_μB_per_formula_unit": 0.0, "site_moments_μB": {"Ti": [0.27, -0.27]}, "with_spin_orbit": {"sizes_of_spin_moments_μB": {"Ti": 0.26}}, "without_it_on_the_same_k_points": {"sizes_of_spin_moments_μB": {"Ti": 0.27}}, "list_of_orders": [{"order": "the ground state's order (spins opposed in all of the Ti–Ti pairs at 2.51 Å, none at 2.54 Å and all at 3.13 Å)", "energy_meV_per_magnetic_atom": -8.0}, {"order": "spins opposed in all of the Ti–Ti pairs at 2.51 Å, none at 2.54 Å and half at 3.13 Å", "energy_meV_per_magnetic_atom": -2.7}, {"order": "spins opposed in all of the Ti–Ti pairs at 2.51 Å, none at 2.54 Å and none at 3.13 Å", "energy_meV_per_magnetic_atom": -2.6}, {"order": "no moments", "energy_meV_per_magnetic_atom": 0}]}, "structure": {"cell": {"a": 5.05, "c": 5.125}, "sites": [["Ti", "4j", 0.2505, 0, 0], ["Ta", "2f", 0.5, 0.5, 0.25], ["Pt", "2c", 0, 0.5, 0]], "relaxed_in": "r²SCAN", "starting_structure": "a calculated one from the Open Quantum Materials Database"}, "ground_state": {"method": "r²SCAN", "program": "dft", "energy_above_hull_meV_per_atom": 0}, "notes_on_the_results": {"notes": ["By their coarse meshes of k-points, the list's energies can be several meV off.", "Spins are opposed in half of the Ti–Ti pairs at 2.53 Å and in all at 3.13 Å. The spins form (112) layers 1.0 Å apart, two up and two down. Only some starts reach its moments, and DFT often gives such a metal moments that the real one lacks, so this one's may not be real.", "This is the lowest state found from 13 collinear starts. The list's distances and energies, per Ti, are from rougher runs with fewer k-points, on the structure relaxed from parallel spins. With the two compared states relaxed and with the full k-points, this state lies 7.2 meV per Ti below the state without moments."]}}